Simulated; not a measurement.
{"formula": "Ba2RuOF6", "space_group": "Cc", "property": "spin–orbit splittings at the band edges", "method": {"name": "r²SCAN with spin–orbit coupling", "program": "dft", "known_error": "In our tests on 11 semiconductors with no atom heavier than tellurium, r²SCAN's split-off energies were typically 5% under the measured ones (in Carrier and Wei, arXiv:cond-mat/0403409), while its gaps are usually too narrow, and its spin splittings have had only one test against measurement (Sakano et al., arXiv:1205.3005)."}, "notes": ["The bands, and so the gap, were made self-consistent with spin–orbit coupling, with no atom moved.", "Coordinates of k are in the reciprocal axes of the conventional cell."], "caution": "The crystal's structure or ground state is in some doubt; see the notes after the results.", "values": {"r²SCAN_gap_without_the_coupling_eV": 0.18, "r²SCAN_gap_with_the_coupling_eV": 0.15, "valence_top_at": "near k = (0.1, 0, −0.52)", "conduction_bottom_at": "near k = (0.1, 0, −0.52)", "valence_spin_splitting_meV": 16, "conduction_spin_splitting_meV": 43}, "structure": {"cell": {"a": 11.495, "b": 9.312, "c": 7.135, "beta": 125.66}, "sites": [["Ba", "4a", 0, 0.1204, 0], ["Ba", "4a", 0.2012, 0.3312, 0.6565], ["Ru", "4a", 0.3725, 0.0027, 0.5367], ["O", "4a", 0.3669, 0.0388, 0.7821], ["F", "4a", -0.0027, 0.1537, 0.3674], ["F", "4a", 0.0634, 0.4072, 0.1817], ["F", "4a", 0.1783, 0.09, 0.8711], ["F", "4a", 0.2769, 0.1924, 0.3923], ["F", "4a", 0.3175, 0.4612, 0.0513], ["F", "4a", 0.4708, 0.1799, 0.1883]], "relaxed_in": "r²SCAN", "starting_structure": "a guess, made by putting other elements into another crystal's structure, and relaxing or resizing it with learned potentials"}, "ground_state": {"method": "r²SCAN", "program": "dft", "energy_above_hull_meV_per_atom": 6, "magnetic_order": "none"}, "notes_on_the_results": {"notes": ["Without the coupling, neither edge is a threefold level that lies clear of the other bands, so no split-off energy is given.", "Spins at the valence edge: the band's two branches lie 16 meV apart, with their spins along [0 1 0]. The edge is a valley away from the k-points at which time reversal makes them meet, so it has no linear coefficient.", "Spins at the conduction edge: the band's two branches lie 43 meV apart. The edge lies 0.060 Å⁻¹ from the zone-boundary point k = (0, 0, 0.5), where time reversal makes them meet, and 36 meV lower than the band there. At that point another level lies only 24 meV away, so no one linear coefficient describes it. In the directions that were tried, a step of 0.004 Å⁻¹ parts the two levels nearest the gap as an α of up to 3.16 eV Å would, which doesn't count.", "The remaining notes are on the crystal's structure and ground state.", "In r²SCAN, a gap as narrow as this crystal's is often half the real one, or less."]}, "run_times": {"this_property": ["r²SCAN+SOC single point with band energies (20 atoms, 45 k-points, with a search for the band edges over many further k-points): 94 s on 16 vCPUs (AMD EPYC)."]}}